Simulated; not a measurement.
{"formula": "SrPdPtSn2", "space_group": "P4/nmm", "property": "optical response and colour of a metal", "method": {"name": "r²SCAN", "program": "dft", "known_error": "In our tests on 21 metals, its reflectance near 633 nm missed the measured one by 4 percentage points in the median, but by 19 to 28 in copper, TiN and AuAl₂, and in an earlier test by 38 in VN."}, "notes": ["The spectrum is that of independent particles, without local fields or spin–orbit coupling. The free electrons' damping isn't calculated, but taken as 0.1 eV. The transitions between bands are smeared by 0.1 eV, and their lifetimes, which would smooth peaks and dips, are left out.", "A reflectance is a flat surface's at normal incidence, and the colour is that of its mirror reflection in daylight. They and ε are means over polarisations. The film is free-standing and has that mean ε, and the sunlight is AM1.5G. The sphere is far smaller than the wavelength, and a value for a range is a mean over photon energy.", "The lowest plasmon is taken as the first energy at which ε₁ rises through zero with an ε₂ under 2, or under 5 if that zero is sharp. The strongest peak of energy loss can lie far higher. Over 8 eV ε₁ often grazes zero, so the plasmon can be many eV wide, and another zero could have counted. Its energy hasn't been tested against measurement."], "structure": {"origin_choice": 2, "cell": {"a": 4.628, "c": 10.855}, "sites": [["Sr", "2c", 0.25, 0.25, 0.2429], ["Pd", "2c", 0.25, 0.25, 0.6313], ["Pt", "2a", 0.75, 0.25, 0], ["Sn", "2b", 0.75, 0.25, 0.5], ["Sn", "2c", 0.25, 0.25, 0.8766]], "relaxed_in": "r²SCAN", "starting_structure": "a calculated one from the Open Quantum Materials Database"}, "values": {"unscreened_plasma_energy_of_free_electrons_eV": 5.1, "least_unscreened_plasma_energy_over_polarisations_eV": 3.09, "polarisation_of_plasmon_and_onset": "across c", "lowest_plasmon_eV": 11.97, "interband_onset_eV": null, "reflectance_percent": {"450 nm": 49, "550 nm": 64, "633 nm": 66, "650 nm": 66}, "permittivity_at_633_nm": {"ε1": -9.5, "ε2": 11}, "interband_ε2": {"0.5 eV": 41, "0.75 eV": 54, "1 eV": 39, "1.25 eV": 29, "1.5 eV": 17, "2 eV": 11, "3 eV": 4.5, "5 eV": 6.7}, "plasmonic_quality_−ε1/ε2_at_633_nm": 0.83, "colour_CIELAB": {"L*": 84, "a*": -3, "b*": 14, "C*": 14}, "sunlight_absorbed_by_an_opaque_piece_percent": 33, "daylight_through_a_10_nm_film_percent": 41, "width_of_hyperbolic_range_eV": 0.0, "absorption_of_a_small_sphere_in_water_um2_per_um3": {"400 to 700 nm": 35, "700 to 1350 nm": 4.4}, "mean_interband_ε2_from_800_to_2500_nm": 36}, "ground_state": {"method": "r²SCAN", "program": "dft", "energy_above_hull_meV_per_atom": 34, "magnetic_order": "none"}, "notes_on_the_results": {"notes": ["The free electrons' plasma energy is 5.10 eV (5.9 across c and 3.1 along c). The plasmon is given for light polarised across c, where the crystal conducts best. That polarisation's ε₁ first rises through zero at 3.44 eV, but with an ε₂ of 4.9 that is too damped to count as a plasmon. With such a loss a zero counts only if its width is under a fifth of its energy, and this one's width is 2.02 eV. The lowest zero that is sharp, or has little loss, is the plasmon at 11.97 eV. By axis, the lowest plasmons are: none under 8 eV (a zero at 3.44 eV is too damped) across c and 2.91 eV (a zero at 0.46 eV is too damped) along c.", "Up to 8 eV, the mean ε₂ of the transitions between bands has local peaks of 54 at 0.8 eV and 6.9 at 4.7 eV. For light polarised across c, the ε₂ of the transitions between bands is already over 1 at 0.3 eV, the lowest energy that is looked at, so no onset is given. A clear window, in which it stays under 1 just above the plasmon, is looked for only where the plasmon lies under 5 eV.", "Between 0.5 and 5 eV, a small sphere of it in water absorbs with its most prominent peak at 2.73 eV, where its cross-section for each volume is 57 μm² per μm³ and ε is −2.1 + 3.4i for the polarisation that absorbs most. The sphere's plasmon needs ε₁ near −3.5 and a small ε₂.", "From 7.01 eV to 7.59 eV, ε₁ is negative for one polarisation and positive for another, and that is the widest of several such stretches. But to count as hyperbolic it has to be larger in size than ε₂ in both, and no such range is 0.05 eV wide. Within that stretch it comes nearest at 7.40 eV, where ε is −0.80 + 4.4i across c and 0.55 + 4.1i along c."]}, "run_times": {"this_property": ["r²SCAN single point with independent-particle optics (10 atoms, 256 k-points, 128-point k-mesh for the optics, 174 bands, k·p interpolation between the k-points): 2.2 min on 4 vCPUs (AMD EPYC)."]}}